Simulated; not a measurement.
{"formula": "NbF5", "space_group": "C2/m", "property": "a structure, formation energy and energy above competing phases from up to four learned potentials", "method": {"name": "a look by learned potentials, starting from the crystal as relaxed in r²SCAN+rVV10", "program": "UPET 0.3.1; MACE 0.3.16; ASE 3.30", "run_in": "the learned potential PET-MAD", "as_run": ["Learned potentials relaxed the crystal again, with its symmetry kept, so the structure and all values here come from their relaxations and not from DFT's. They give no moments and no gap. This is PET-MAD's structure."], "in_general": "Up to four learned potentials, and not DFT, relax the crystal, its elements and its likeliest competing phases: PET-MAD 1.6 and PET-OMATPES, which learned r²SCAN, and PET-OMat and MACE-MPA-0, which learned PBE. The first that suits it gives the values. None has dispersion or tells magnetic orders apart. For nine in ten dense, nonmagnetic crystals, volume was within 1% of r²SCAN's, and energy above competing phases within 25 meV per atom. ASE relaxes each structure, and our own scripts compare their energies. A gas is taken as a solid, with a fixed correction to r²SCAN's gas in the potentials that learned that functional.", "caveats": ["This crystal's bonds form no network in three dimensions. If its parts are held together only weakly, the volume can be far off, since the energy then changes little with the gaps between them and no potential has dispersion."]}, "notes": ["potential | learned from | space group | volume (Å³ per atom) | formation energy (eV per atom) | height above the lowest mixture (meV per atom) | height above the formula's lowest other listed structure (meV per atom)", "Fixed settings of the potentials' relaxations of a crystal and its competing phases, unless a run says otherwise: BFGS moves the atoms and the cell together, in steps of up to 0.15 Å, until the forces are under 0.003 eV/Å or ten energies in a row lie within 0.04 meV per atom. It stops after 300 steps, or fewer in a cell of over 20 atoms, and has then settled only if its energy moved by under 2 meV per atom in the last fifth of those steps."], "caution": "Some of these results are doubtful; see the notes after them.", "structure": {"cell": {"a": 9.361, "b": 14.164, "c": 4.869, "beta": 98.75}, "sites": [["Nb", "4g", 0, 0.2061, 0], ["Nb", "4i", 0.2633, 0, 0.7387], ["F", "4i", 0.1273, 0, 0.4196], ["F", "4i", 0.3497, 0, 0.1117], ["F", "8j", 0.1138, 0.1873, 0.3436], ["F", "8j", 0.1218, 0.2911, 0.8718], ["F", "8j", 0.1237, 0.0966, 0.8788], ["F", "8j", 0.1277, 0.4017, 0.3585]], "relaxed_in": "r²SCAN+rVV10", "starting_structure": "a calculated one from the Materials Project"}, "values": {"volume_in_a_learned_potential_at_its_own_relaxed_structure_in_Å³_per_atom": 14.45, "formation_energy_in_a_learned_potential_at_its_own_relaxed_structures_in_eV_per_atom": -3.332, "energy_above_competing_phases_in_a_learned_potential_at_its_own_relaxed_structures_in_meV_per_atom": -682}, "notes_on_the_results": {"notes": ["Learned potentials relaxed the crystal again, with its symmetry kept, so the structure and all values here come from their relaxations and not from DFT's. They give no moments and no gap. This is PET-MAD's structure.", "Relaxed NbF₅: space group C2/m, 24 atoms in the primitive cell, 14.45 Å³ per atom, 3.60 g/cm³", "{\"group\": \"C2/m\", \"cell\": {\"a\": 9.615, \"b\": 14.538, \"c\": 5.014, \"beta\": 98.19}, \"sites\": [[\"Nb\", \"4g\", 0, 0.2018, 0], [\"Nb\", \"4i\", 0.2586, 0, 0.7499], [\"F\", \"4i\", 0.1286, 0, 0.4396], [\"F\", \"4i\", 0.3379, 0, 0.1134], [\"F\", \"8j\", 0.1101, 0.1829, 0.3322], [\"F\", \"8j\", 0.1181, 0.2849, 0.8732], [\"F\", \"8j\", 0.1213, 0.0952, 0.8809], [\"F\", \"8j\", 0.1334, 0.4046, 0.343]]}", "Neighbours: Nb1 and Nb2 have 6 F at 1.83 to 2.08 Å [NbF₆ octahedron, uneven bonds, angles 83 to 98°]. F1, F2, F3, F4 and F6 have 1 Nb at 1.83 to 1.87 Å. F5 has 2 Nb at 2.08 Å (173° apart).", "The strongest bonds, judged by their lengths, form separate Nb₄F₂₀ groups, and the shortest contact between those is F–F at 2.63 Å.", "PET-MAD | r²SCAN | C2/m | 14.45 | −3.332 | −682 | −4", "PET-OMATPES | r²SCAN | C2/m | 13.93 | −3.191 | −592 | −9", "PET-OMat | PBE | C2/m | 17.09 | −2.978 | −615 | 0", "MACE-MPA-0 | PBE | C2/m | 17.96 | −2.983 | −627 | 3", "Each potential's energies are on its own scale. It relaxed the elements too, and the listed phases that were likeliest to compete: one compound of another formula and 3 other structures of this formula. In PET-MAD the energy above these competing phases is −682 meV per atom, which is the height above the mixture. The crystal lies within 5 meV per atom of the lowest other listed structure in that potential, which counts as a tie.", "In PET-MAD and PET-OMATPES, the lowest mixture is 83% NbF₄ (from the Materials Project, space group I4/mmm) and 17% elemental F (based on a solid in space group Cmce, relaxed from C2/c), by atoms. In PET-OMat, it is 83% NbF₄ (from the Materials Project, space group I4/mmm) and 17% elemental F (based on a solid in space group C2/m, relaxed from C2/c), by atoms. In MACE-MPA-0, it is 83% NbF₄ (from the Materials Project, space group I4/mmm) and 17% elemental F (based on a solid in space group C2/c), by atoms. In PET-MAD, PET-OMATPES and MACE-MPA-0, the formula's lowest other listed structure is NbF₅ (structure by analogy, space group P2_12_12_1). In PET-OMat, it is NbF₅ (structure by analogy, space group Pnma, relaxed from P2_12_12_1).", "The two that learned r²SCAN differ by over 40 meV per atom in a height, although their atoms are arranged alike, so at least one of them is far off here. The two that learned r²SCAN differ by 4% in volume, so the structure above is doubtful, and the other's may be the nearer to r²SCAN's own. In PET-OMat and MACE-MPA-0, which learned PBE, the volume is at least 18% larger than in PET-MAD and PET-OMATPES, which learned r²SCAN, where about 2% is usual. This crystal's bonds form no network in three dimensions. If its parts are held together only weakly, the volume can be far off, since the energy then changes little with the gaps between them and no potential has dispersion.", "Relaxing the crystal took 25 steps in PET-MAD, 33 steps in PET-OMATPES (from PET-MAD's result), 71 steps in PET-OMat and 59 steps in MACE-MPA-0."], "on_the_method": {"caveats": ["The two that learned r²SCAN differ by 4% in volume, so the structure above is doubtful, and the other's may be the nearer to r²SCAN's own."]}}, "run_times": {"this_calculation": ["The learned potentials MACE-MPA-0, PET-MAD, PET-OMat and PET-OMATPES, relaxation in each, 9 runs: from 22 s (1 atom) to 74 s (24 atoms) on 4 vCPUs (AMD EPYC), summing to 7.7 min."]}}